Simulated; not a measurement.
{"material": "Fe on α-Ga₂O₃(0001)", "family": "contacts to zinc oxide and gallium oxide", "design": {"semiconductor": "alpha-Ga2O3", "face": "(0001)", "contact": "Fe"}, "name": "Fe on α-Ga₂O₃(0001)", "semiconductor": "alpha-Ga2O3", "semiconductor_face": "(0001)", "contact": "Fe", "contact_structure": "bcc", "contact_space_group": "Im-3m", "spin": "collinear, started from parallel moments", "terminating_element": null, "segregated_element": null, "method": "Periodic cells of alternating semiconductor and contact, each with two interfaces and its own orientation of the contact, which takes the strain. The learned potential PET-MAD chose each cell's endings and arrangement. Our DFT code then relaxed all but the semiconductor's middle in r²SCAN (PAW, 480 eV). That build's own runs of the bulk crystals set its energies and levels against tables of the crystals' lattices, energies of formation and HSE06 band edges. Those tables and the comparison with measurements were made beforehand, with older builds of our DFT code. A barrier joins r²SCAN's Fermi level to the bulk's HSE06 band edges through the electrostatic potential in that middle, with spin–orbit coupling in the valence edge. It and the interface energy are means of the cell's two interfaces. The interface energy is against the bulk semiconductor and the strained contact, whose strain energy is r²SCAN's, at the chemical potentials given, which are in the middle of any range that is left free, and against the pure element for any added atoms. What any stress in that crystal adds to their difference is taken out. The comparison with measurements doesn't test that strain energy. The interface energy with no reservoir has each cell at the potentials that favour it least, of those that the two crystals allow. A relaxation has settled once its forces are under 0.12 eV/Å and the next step promises under 0.03 eV, or once they are under 0.35 eV/Å and two steps have gained under 0.03 eV.", "check_against_measurements": {"summary": "This method failed its comparison with measurements on such contacts. Against published electron barriers of 28 contacts on ZnO and β-Ga₂O₃, it was 0.57 eV off (root mean square), and 0.28 eV too low on average. The difference between two contacts was 0.75 eV off, which is worse than the 0.25 eV of predicting none, as it makes barriers vary with the metal far more than measured ones do. Compounds and interface energies are unchecked. That comparison came before the search was made to favour stoichiometric faces, and a rerun of most of its cases was still worse than predicting none. The calculated gaps of ZnO and β-Ga₂O₃ are only 2.50 and 4.19 eV, against a measured 3.35 (as quoted in Allen's thesis, University of Canterbury, 2008) and 4.88 (as quoted by Mock et al., Physical Review B 96, 245205, 2017), so hole barriers are probably too low. So these values are this method's, and aren't known to be a real contact's.", "properties": {}}, "notes": ["with one cell, the barrier is that of the arrangement found, and another search could give a different one", "every interface is clean and at 0 K; the search lets the outer 3 to 4 Å of each crystal mix, which for a reactive metal can take up most or all of the contact, as that may be only 11 Å thick", "the search is short and can miss the lowest arrangement, and the barriers have no image lowering or band bending", "the k-mesh is shifted to leave out the zone's centre, so states at a band's very edge aren't sampled; a negative barrier means that the Fermi level lies in the band, and its size is rough", "VASP supplied the band edges' small steps from the k-mesh to the true extrema, and the spin–orbit shift", "in choosing the cells, any more or less O than a stoichiometric face has was priced at whichever end of the semiconductor's range of chemical potentials favours it least"], "electron_barrier_eV": 0.9, "hole_barrier_eV": 3.72, "hse06_band_gap_eV": 4.62, "interface_energy_J_per_m2": 1.75, "interface_energy_with_no_reservoir_J_per_m2": 1.75, "values_are": "means over the cells", "cells_without_a_result": 0, "barrier_standard_error_eV": 0.27, "barrier_standard_error_is": "from the 0.27 eV by which such a contact's cells usually scatter", "chemical_potentials_against_the_elements_eV": {"Ga": -2.59, "O": -1.72, "Fe": 0.0}, "cells": [{"contact_face": "(211)", "contact_strains_percent": [6.5, 0.4], "area_angstrom2": 43.0, "formula": "Fe50Ga40O60", "electron_barrier_eV": 0.9, "hole_barrier_eV": 3.72, "interface_energy_J_per_m2": 1.75, "k_mesh": [6, 4, 1], "largest_force_eV_per_angstrom": 0.132, "relaxation_settled": true, "thickest_mixed_layer_angstrom": 0.0, "contact_atoms": 50, "contact_atoms_over_3.6_angstrom_from_the_semiconductors": 32, "structure_from_the_learned_potential": {"lattice_angstrom": [[4.984, 0.0, 0.0], [-0.0, 8.633, 0.0], [-1.9, -4.732, 35.424]], "species": ["Fe", "Fe", "Fe", "Fe", "Fe", "Fe", "Fe", "Fe", "Fe", "Fe", "Fe", "Fe", "Fe", "Fe", "Fe", "Fe", "Fe", "Ga", "Ga", "O", "O", "O", "O", "O", "O", "Ga", "Ga", "Ga", "Ga", "O", "O", "O", "O", "O", "O", "Ga", "Ga", "Ga", "Ga", "O", "O", "O", "O", "O", "O", "Ga", "Ga", "Ga", "Ga", "O", "O", "O", "O", "O", "O", "Ga", "Ga", "Ga", "Ga", "O", "O", "O", "O", "O", "O", "Ga", "Ga", "Ga", "Ga", "O", "O", "O", "O", "O", "O", "Ga", "Ga", "Ga", "Ga", "O", "O", "O", "O", "O", "O", "Ga", "Ga", "Ga", "Ga", "O", "O", "O", "O", "O", "O", "Ga", "Ga", "Ga", "Ga", "O", "O", "O", "O", "O", "O", "Ga", "Ga", "Ga", "Ga", "O", "O", "O", "O", "O", "O", "Ga", "Ga", "Fe", "Fe", "Fe", "Fe", "Fe", "Fe", "Fe", "Fe", "Fe", "Fe", "Fe", "Fe", "Fe", "Fe", "Fe", "Fe", "Fe", "Fe", "Fe", "Fe", "Fe", "Fe", "Fe", "Fe", "Fe", "Fe", "Fe", "Fe", "Fe", "Fe", "Fe", "Fe", "Fe"], "cartesian_positions_angstrom": [[2.966, 4.182, -16.489], [1.612, 6.32, -16.464], [0.422, 8.521, -16.47], [4.213, 2.028, -16.434], [2.36, 1.048, -15.119], [1.159, 3.191, -15.136], [4.707, 5.208, -15.151], [3.383, 7.342, -15.108], [0.728, 7.282, -14.496], [2.242, 5.171, -14.454], [4.578, 0.773, -14.466], [3.598, 3.114, -14.458], [1.089, 1.807, -13.309], [2.69, 8.555, -13.184], [4.089, 6.204, -13.184], [0.441, 4.204, -13.175], [1.84, 6.656, -12.702], [2.675, 4.132, -12.157], [4.99, 8.576, -12.066], [3.342, 5.85, -11.383], [0.864, 1.524, -11.339], [3.248, 8.598, -11.253], [0.803, 4.264, -11.269], [3.455, 2.836, -11.156], [0.935, 7.178, -11.119], [2.502, 1.467, -10.31], [4.996, 5.715, -10.267], [0.005, 2.862, -9.975], [2.503, 7.239, -9.817], [4.217, 7.074, -9.009], [4.04, 1.443, -8.997], [1.564, 5.767, -8.998], [1.692, 2.755, -9.001], [4.25, 4.434, -8.997], [1.738, 0.138, -8.981], [2.499, 4.301, -8.162], [4.983, 0.014, -8.132], [2.494, 1.442, -7.526], [4.986, 5.743, -7.496], [3.256, 3.011, -6.757], [0.761, 7.322, -6.756], [3.472, -0.006, -6.748], [0.989, 4.308, -6.745], [3.245, 5.627, -6.746], [0.76, 1.308, -6.732], [0.002, 2.875, -5.898], [2.493, 7.194, -5.896], [4.985, 0.002, -5.293], [2.492, 4.316, -5.301], [1.741, 8.504, -4.5], [4.223, 1.571, -4.5], [1.516, 2.874, -4.499], [4.232, 4.19, -4.504], [1.732, 5.885, -4.502], [4.009, 7.19, -4.502], [2.492, 1.439, -3.657], [-0.0, 5.755, -3.657], [-0.0, 2.878, -3.064], [2.492, 7.194, -3.064], [0.757, 4.445, -2.24], [3.249, 2.75, -2.24], [0.979, 1.439, -2.24], [3.249, 0.128, -2.24], [0.757, 7.066, -2.24], [3.471, 5.755, -2.24], [2.492, 4.316, -1.417], [-0.0, 0.0, -1.417], [2.492, 1.439, -0.823], [-0.0, 5.755, -0.823], [4.228, 1.311, -0.0], [1.736, 3.006, -0.0], [4.005, 4.316, -0.0], [1.736, 5.627, -0.0], [4.228, 7.322, -0.0], [1.513, 8.633, -0.0], [-0.0, 2.878, 0.823], [2.492, 7.194, 0.823], [2.492, 4.316, 1.417], [4.984, 8.633, 1.417], [3.249, 5.884, 2.24], [0.757, 4.188, 2.24], [3.471, 2.878, 2.24], [0.757, 1.567, 2.24], [3.249, 8.505, 2.24], [0.979, 7.194, 2.24], [-0.0, 5.755, 3.064], [2.492, 1.439, 3.064], [-0.0, 2.878, 3.657], [2.492, 7.194, 3.657], [1.736, 2.747, 4.506], [4.236, 4.444, 4.498], [1.51, 5.755, 4.493], [4.224, 7.06, 4.5], [1.734, 0.135, 4.499], [4.005, 1.442, 4.499], [2.498, 4.32, 5.264], [4.979, 8.631, 5.272], [0.008, 5.753, 5.91], [2.483, 1.442, 5.909], [3.237, 5.638, 6.723], [3.281, 2.985, 6.754], [3.44, 8.626, 6.739], [0.797, 7.313, 6.738], [0.962, 4.296, 6.763], [0.754, 1.343, 6.785], [2.5, 7.188, 7.683], [-0.001, 2.878, 7.702], [2.512, 4.318, 8.016], [4.956, 8.614, 8.036], [4.032, 7.216, 8.909], [1.616, 2.925, 9.025], [4.179, 4.212, 8.982], [1.616, 8.517, 9.034], [4.214, 1.464, 9.034], [1.74, 5.8, 9.015], [2.448, 1.408, 9.829], [4.928, 5.873, 9.78], [1.656, 3.695, 10.819], [4.024, 3.892, 10.926], [1.177, 8.193, 10.931], [2.284, 6.029, 10.895], [4.657, 1.524, 10.923], [2.84, 0.512, 12.195], [4.057, 6.936, 12.205], [1.308, 2.396, 12.339], [0.478, 5.072, 12.188], [2.795, 4.744, 12.774], [0.161, 0.338, 12.848], [1.654, 7.07, 12.882], [3.878, 2.554, 12.829], [1.009, 3.787, 14.164], [2.276, 1.592, 14.268], [3.469, 8.055, 14.228], [-0.183, 5.959, 14.212], [4.697, 1.589, 14.864], [0.907, 8.025, 14.916], [3.362, 3.698, 14.871], [2.16, 5.833, 14.882], [2.839, 0.492, 16.267], [4.111, 6.993, 16.265], [1.582, 2.681, 16.256], [5.315, 4.807, 16.24], [0.334, 0.506, 16.903], [1.574, 6.946, 16.911], [4.042, 2.638, 16.903], [2.795, 4.806, 16.91], [3.406, -0.644, 18.263], [4.611, 5.83, 18.27], [2.118, 1.567, 18.262], [0.838, 3.684, 18.292]]}, "structure_relaxed_in_r2scan": {"lattice_angstrom": [[4.984, 0.0, 0.0], [0.0, 8.633, 0.0], [-2.808, -2.912, 37.067]], "species": ["Fe", "Fe", "Fe", "Fe", "Fe", "Fe", "Fe", "Fe", "Fe", "Fe", "Fe", "Fe", "Fe", "Fe", "Fe", "Fe", "Fe", "Ga", "Ga", "O", "O", "O", "O", "O", "O", "Ga", "Ga", "Ga", "Ga", "O", "O", "O", "O", "O", "O", "Ga", "Ga", "Ga", "Ga", "O", "O", "O", "O", "O", "O", "Ga", "Ga", "Ga", "Ga", "O", "O", "O", "O", "O", "O", "Ga", "Ga", "Ga", "Ga", "O", "O", "O", "O", "O", "O", "Ga", "Ga", "Ga", "Ga", "O", "O", "O", "O", "O", "O", "Ga", "Ga", "Ga", "Ga", "O", "O", "O", "O", "O", "O", "Ga", "Ga", "Ga", "Ga", "O", "O", "O", "O", "O", "O", "Ga", "Ga", "Ga", "Ga", "O", "O", "O", "O", "O", "O", "Ga", "Ga", "Ga", "Ga", "O", "O", "O", "O", "O", "O", "Ga", "Ga", "Fe", "Fe", "Fe", "Fe", "Fe", "Fe", "Fe", "Fe", "Fe", "Fe", "Fe", "Fe", "Fe", "Fe", "Fe", "Fe", "Fe", "Fe", "Fe", "Fe", "Fe", "Fe", "Fe", "Fe", "Fe", "Fe", "Fe", "Fe", "Fe", "Fe", "Fe", "Fe", "Fe"], "cartesian_positions_angstrom": [[3.216, 3.261, -16.759], [1.993, 5.438, -16.833], [0.762, 7.66, -16.943], [4.483, 1.145, -16.797], [2.216, 0.743, -15.66], [0.943, 2.86, -15.596], [4.703, 5.011, -15.689], [3.505, 7.23, -15.762], [1.212, 6.837, -14.777], [2.456, 4.596, -14.481], [4.956, 0.291, -14.482], [3.662, 2.422, -14.401], [1.271, 2.043, -13.293], [2.67, 8.592, -13.36], [3.977, 6.448, -13.544], [0.198, 4.32, -13.332], [1.636, 6.336, -12.64], [2.662, 4.133, -12.063], [4.969, 8.694, -12.014], [3.267, 5.857, -11.259], [0.892, 1.594, -11.3], [3.2, 8.583, -11.28], [0.763, 4.332, -11.316], [3.474, 2.818, -11.112], [0.861, 7.242, -11.089], [2.518, 1.439, -10.279], [4.933, 5.753, -10.268], [0.024, 2.892, -9.96], [2.485, 7.208, -9.882], [4.181, 7.077, -8.952], [4.051, 1.446, -8.973], [1.519, 5.773, -8.964], [1.7, 2.766, -8.975], [4.242, 4.432, -8.967], [1.749, 0.125, -8.959], [2.49, 4.318, -8.163], [4.986, 0.002, -8.142], [2.497, 1.437, -7.524], [4.988, 5.75, -7.514], [3.249, 3.006, -6.731], [0.755, 7.323, -6.723], [3.476, 0.005, -6.71], [0.984, 4.319, -6.714], [3.253, 5.62, -6.717], [0.762, 1.311, -6.717], [0.003, 2.879, -5.905], [2.495, 7.192, -5.902], [4.988, 0.004, -5.3], [2.493, 4.318, -5.307], [1.739, 8.502, -4.48], [4.224, 1.572, -4.484], [1.518, 2.882, -4.479], [4.228, 4.187, -4.484], [1.734, 5.885, -4.483], [4.008, 7.196, -4.481], [2.492, 1.439, -3.657], [0.0, 5.755, -3.657], [0.0, 2.878, -3.064], [2.492, 7.194, -3.064], [0.757, 4.445, -2.24], [3.249, 2.75, -2.24], [0.979, 1.439, -2.24], [3.249, 0.128, -2.24], [0.757, 7.066, -2.24], [3.471, 5.755, -2.24], [2.492, 4.316, -1.417], [0.0, 0.0, -1.417], [2.492, 1.439, -0.823], [0.0, 5.755, -0.823], [4.228, 1.311, 0.0], [1.736, 3.006, 0.0], [4.005, 4.316, 0.0], [1.736, 5.627, 0.0], [4.228, 7.322, 0.0], [1.513, 8.633, 0.0], [0.0, 2.878, 0.823], [2.492, 7.194, 0.823], [2.492, 4.316, 1.417], [4.984, 8.633, 1.417], [3.249, 5.884, 2.24], [0.757, 4.188, 2.24], [3.471, 2.878, 2.24], [0.757, 1.567, 2.24], [3.249, 8.505, 2.24], [0.979, 7.194, 2.24], [0.0, 5.755, 3.064], [2.492, 1.439, 3.064], [0.0, 2.878, 3.657], [2.492, 7.194, 3.657], [1.739, 2.752, 4.486], [4.234, 4.452, 4.478], [1.51, 5.754, 4.472], [4.228, 7.063, 4.492], [1.732, 0.13, 4.476], [4.003, 1.436, 4.471], [2.496, 4.326, 5.273], [4.981, 8.635, 5.282], [0.008, 5.756, 5.923], [2.493, 1.438, 5.903], [3.242, 5.642, 6.731], [3.3, 2.997, 6.712], [3.426, 8.628, 6.73], [0.794, 7.31, 6.735], [0.971, 4.294, 6.722], [0.747, 1.313, 6.718], [2.469, 7.185, 7.718], [0.008, 2.861, 7.649], [2.546, 4.32, 8.024], [4.957, 8.635, 8.038], [4.003, 7.254, 8.871], [1.634, 2.832, 8.847], [4.208, 4.216, 9.023], [1.594, 8.48, 9.062], [4.276, 1.49, 9.042], [1.728, 5.742, 9.07], [2.51, 1.378, 9.774], [4.818, 5.94, 9.818], [0.895, 3.757, 10.401], [3.517, 3.652, 11.284], [1.214, 8.045, 11.057], [2.305, 5.781, 11.088], [4.811, 1.505, 11.12], [2.519, 1.174, 12.241], [3.81, 7.672, 12.166], [1.286, 3.261, 12.542], [0.046, 5.504, 12.238], [2.776, 5.092, 13.44], [0.275, 0.723, 13.422], [1.547, 7.237, 13.358], [3.97, 2.869, 13.514], [0.498, 4.662, 14.584], [1.729, 2.435, 14.704], [2.991, 8.952, 14.559], [-0.727, 6.837, 14.519], [4.436, 2.041, 15.754], [0.729, 8.55, 15.711], [3.218, 4.237, 15.708], [1.989, 6.415, 15.66], [2.198, 1.626, 16.913], [3.457, 8.124, 16.843], [0.959, 3.805, 16.845], [4.724, 5.985, 16.796], [-0.064, 1.203, 18.03], [1.204, 7.696, 17.987], [3.704, 3.385, 17.974], [2.465, 5.561, 17.914], [2.67, 0.769, 19.17], [3.933, 7.27, 19.119], [1.444, 2.953, 19.11], [0.225, 5.149, 19.069]]}}], "notes_on_the_results": {"notes": ["in the cell the relaxation counts as settled only because its last two steps gained under 0.03 eV, so its energy could fall further", "the learned potential has this contact's own cell up to 18% from r²SCAN's, so its choice of cells is less sure", "the learned potential has no spin; in r²SCAN the moments were started parallel, and some may have turned over; no other start was tried, though another order may lie lower, and the real crystal may be antiferromagnetic or nonmagnetic"]}, "run_times": ["structure search with the learned potential PET-MAD, 4 runs (150 to 237 atoms): 849 to 1,631 s each on 16 vCPUs (AMD EPYC).", "r²SCAN relaxation in our DFT code (150 atoms): 3,352 s on 16 vCPUs (Intel Xeon).", "r²SCAN relaxation of a contact's cell in our DFT code, 2 runs (150 atoms): 793 to 880 s each on 32 vCPUs (AMD EPYC).", "r²SCAN single point of a contact's cell in our DFT code (150 atoms): 246 s on 60 vCPUs (Intel Xeon).", "r²SCAN single point of the bulk semiconductor in our DFT code (10 atoms): 3 s on 16 vCPUs (AMD EPYC).", "r²SCAN single points of the bulk references in our DFT code, 4 runs (1 to 10 atoms): 5 to 8 s each on 8 vCPUs (AMD EPYC, Intel Xeon).", "r²SCAN relaxation of the bulk contact, strained and unstrained, in our DFT code (1 atoms): 42 s on 4 vCPUs (AMD EPYC)."]}